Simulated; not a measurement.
{"formula": "Hf2Pt3", "space_group": "I4/mmm", "property": "surface energy and work function", "of": {"face": "(1 1 0)", "termination": "Hf2Pt3, with Hf2Pt3 at 2.45 Å beneath it as cut"}, "method": {"name": "r²SCAN on a slab", "program": "dft", "known_error": "In our r²SCAN tests, work functions were 0.2 eV too low on average and up to 0.7 (37 faces of 16 crystals), and five elements' mean surface energies within 21% of measurement; compounds' are untested."}, "notes": ["The surface stress is rough: in our test on one face of a metal, it went from 0.8 to 1.9 N/m with the mesh and the thickness.", "The cut breaks 22.2 Hf–Pt (2.74 to 2.94 Å), 11.1 Hf–Hf (3.46 Å) and 11.1 Pt–Pt (2.94 to 3.46 Å) bonds per nm², for the two new faces together.", "The slab is bare and stoichiometric. A learned potential (PET-OMat) chose its cut and starting positions, from which r²SCAN relaxed it. A reconstruction may have been missed, and no other thickness was tried.", "The values leave out spin–orbit coupling."], "values": {"surface_energy_J_per_m2": 1.64, "work_function_eV": 4.32, "tensile_surface_stress_averaged_over_directions_N_per_m": 2.3, "outer_atoms_move_out_from_slab_middle_A": {"Hf": -0.04, "Pt": {"least": -0.23, "greatest": -0.05}}}, "structure": {"cell": {"a": 3.463, "c": 14.693}, "sites": [["Hf", "4e", 0, 0, 0.3891], ["Pt", "2a", 0, 0, 0], ["Pt", "4e", 0, 0, 0.1945]], "relaxed_in": "r²SCAN", "starting_structure": "a calculated one from the Materials Project", "slab": {"atoms": 30, "thickness_A": 14.7, "surface_cell": {"a": 4.9, "b": 7.74, "gamma": 108.4}}}, "ground_state": {"method": "r²SCAN", "program": "dft", "energy_above_hull_meV_per_atom": 15, "magnetic_order": "none"}, "run_times": {"this_property": ["The learned potential PET-OMat, first guess at the structure, which DFT may not use (5 atoms): 11 s on 4 vCPUs (AMD EPYC).", "The learned potential PET-OMat, screening and relaxations of candidate slabs, 3 runs (at most 112 atoms): from 27 s (1 face) to 3.0 min (14 faces) on 16 vCPUs, summing to 4.4 min.", "r²SCAN relaxation in a fixed cell (30 atoms, 64 k-points, cell with vacuum, 5 steps): 5.1 min on 4 vCPUs (Intel Xeon Platinum 8375C).", "r²SCAN single point, 3 runs: from 47 s (5 atoms, 2,268 k-points) to 5.8 min (30 atoms, 84 k-points, cell with vacuum) on 4 vCPUs, summing to 7.9 min.", "r²SCAN relaxation in a fixed cell, 4 runs (cell with vacuum): from 10 s (10 atoms, 121 k-points, 4 steps) to 2.8 min (50 atoms, 30 k-points, 6 steps) on 16 vCPUs (AMD EPYC), summing to 5.3 min.", "r²SCAN single point, 2 runs: 33 s (10 atoms, 256 k-points, cell with vacuum) and 73 s (5 atoms, 2,240 k-points) on 4 vCPUs (AMD EPYC).", "r²SCAN single point, 5 runs: from 32 s (20 atoms, 128 k-points, cell with vacuum) to 2.5 min (50 atoms, 56 k-points, cell with vacuum) on 16 vCPUs (AMD EPYC), summing to 6.4 min.", "Together these used 5.3 vCPU-hours.", "These runs were for 5 cuts of its faces together."]}}